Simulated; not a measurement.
{"formula": "WSi2", "space_group": "I4/mmm", "property": "the elastic constants, and the bulk, shear and Young's moduli", "method": {"name": "small strains, starting from the crystal as relaxed in vdW-DF-cx", "program": "VASP 6.6.1", "run_in": "vdW-DF-cx", "as_run": ["VASP strained the relaxed crystal, in vdW-DF-cx."], "in_general": "The cell is strained slightly along each independent direction, its atoms are relaxed, and the elastic constants are read from the stresses, in the ground state's own method and magnetic order. The moduli are Hill's means for a dense polycrystal at 0 K. They say how a perfect crystal gives at first, and nothing of when it yields or breaks. Our DFT code, VASP or ABINIT gives the forces and stresses, and our own scripts fit the constants to them. Outside our DFT code they also relax the atoms, and they correct VASP's stress for its cutoff."}, "notes": ["VASP strained the relaxed crystal, in vdW-DF-cx."], "values": {"bulk_modulus_in_GPa": 228, "shear_modulus_in_GPa": 196, "Young's_modulus_in_GPa": 457}, "structure": {"cell": {"a": 3.213, "c": 7.837}, "sites": [["W", "2a", 0, 0, 0], ["Si", "4e", 0, 0, 0.3347]], "relaxed_in": "vdW-DF-cx", "starting_structure": "a measured one from the Crystallography Open Database"}, "notes_on_the_results": {"notes": ["Elastic constants in GPa (atoms relaxed under strains of about 2%, x along a and y in the plane of a and b): C₁₁ = 434, C₁₂ = 124, C₁₃ = 97.3, C₃₃ = 549, C₄₄ = 206, C₆₆ = 210.", "A polycrystal, by Hill's mean: bulk modulus 228 GPa, shear modulus 196 GPa, Young's modulus 457 GPa, Poisson's ratio 0.17."]}, "run_times": {"this_calculation": ["The learned potential PET-OMat, finite-difference Hessian to precondition DFT's relaxation, 4 runs (3 atoms): 11 to 12 s each on 4 vCPUs (AMD EPYC), summing to 47 s.", "VASP, vdW-DF-cx relaxation in a fixed cell for the elastic constants, 4 runs (3 atoms, 23×23×23 k-mesh, 2 steps): 3.4 to 9.2 min each on 16 vCPUs, summing to 22 min.", "Together these used 6.0 vCPU-hours."]}}